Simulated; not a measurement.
{"formula": "MgCl2", "space_group": "R-3m", "property": "dielectric response", "method": {"name": "r²SCAN perturbation theory for the field, and r²SCAN+rVV10 finite displacements for the vibrations, at 0 K", "program": "dft", "known_error": "In our tests against measurements, in r²SCAN, electronic permittivities of main-group and closed-shell compounds were typically 4% too high (65 crystals), and static ones under 20 were 4% off (85, mostly measured at room temperature)."}, "notes": ["The indices and the reflectance, at normal incidence, hold well below the gap and above the vibrations, and the polarisability is by Clausius and Mossotti's relation. A single permittivity is a mean over directions, and the single index and the reflectance follow from the mean electronic permittivity. The principal indices are listed lowest first, and the birefringence is their spread.", "Tensors have x along a and y in the plane of a and b, and a Born tensor is that of the atom at its site's listed position, with a row for each direction of the field.", "The listed frequencies are harmonic, at Γ and transverse, with each degenerate set given once. Stability away from Γ wasn't calculated.", "The remaining notes are on the crystal's structure and ground state.", "The gap of a halide in r²SCAN+rVV10 is typically 25 to 35% too narrow, by our tests."], "structure": {"cell": {"a": 3.624, "c": 17.513}, "sites": [["Mg", "3a", 0, 0, 0], ["Cl", "6c", 0, 0, 0.2553]], "relaxed_in": "r²SCAN+rVV10", "starting_structure": "a calculated one from the Materials Project"}, "values": {"static_permittivity": 5.18, "electronic_permittivity": 2.76, "ionic_permittivity": 2.43, "refractive_index": 1.66, "principal_refractive_indices": [1.616, 1.682, 1.682], "birefringence": 0.067, "reflectance_below_the_gap": 0.062, "electronic_polarisability_Å3_per_formula_unit": 5.86, "static_permittivity_tensor": [[6.06, 0, 0], [0, 6.06, 0], [0, 0, 3.43]], "electronic_permittivity_tensor": [[2.83, 0, 0], [0, 2.83, 0], [0, 0, 2.61]], "born_charges_e": [{"site": "Mg", "mean": 2.02, "tensor": [[2.26, 0, 0], [0, 2.26, 0], [0, 0, 1.56]]}, {"site": "Cl", "mean": -1.01, "tensor": [[-1.13, 0, 0], [0, -1.13, 0], [0, 0, -0.78]]}], "infrared_active_frequencies_cm-1": [254, 350], "permittivity_that_each_adds": [2.15, 0.27], "other_optical_frequencies_cm-1": [162, 247], "highest_polar_longitudinal_frequency_cm-1": 401}, "measured": ["Measured: refractive index 1.675 (at 589 nm).", "Measured: refractive index 1.59 (298 K)."], "ground_state": {"method": "r²SCAN+rVV10", "program": "dft", "energy_above_hull_meV_per_atom": 0, "magnetic_order": "none"}, "notes_on_the_results": {"notes": ["Of the 2.43 that the ions add to the mean permittivity, 2.15 comes from the vibration at 254 cm⁻¹ (kinetic energy 74% Mg and 26% Cl) and 0.27 from that at 350 cm⁻¹ (74% Mg and 26% Cl). The polar vibrations' mean frequency, weighted by what each adds and taken over inverse squares, is 261 cm⁻¹.", "The lowest optical vibration's kinetic energy is 100% Cl, and the highest one's 74% Mg and 26% Cl.", "The structure's symmetry forbids piezoelectricity."]}, "run_times": {"this_property": ["r²SCAN+rVV10 finite-difference Γ-point phonons with their ground state (3 atoms, 196 k-points): 22 s on 4 vCPUs (Intel Xeon).", "r²SCAN DFPT permittivity and Born charges with their ground state (3 atoms, 196 k-points, further k-points of its own for the field's response): 10 s on 4 vCPUs (AMD EPYC).", "Together these used 2.1 vCPU-minutes."]}}